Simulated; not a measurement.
{"fragment": "SiH2Cl", "formula": "SiH2Cl", "covered_by": "CO*, 4 in the cell, or 3.6 a nm²", "face": "CoSi₂(111)", "about": "Part of a network of reactions for the thermal atomic layer deposition of CoSi2 on itself. The slab was cut from the crystal at rev-vdW-DF2's lattice (a = 5.349 Å), and is 10.7 Å thick, with its lowest 50% of atoms held and Si outermost. In rev-vdW-DF2 it had the lowest surface energy of 18 endings of 9 low-index faces that aren't polar, each in its smallest cell, at chemical potentials midway between those of the film's equilibria with its two neighbouring solids. In rev-vdW-DF2's tests of this slab with Cl, CO and an adatom, a finer k-mesh than the energies' moved an energy of adsorption by up to 0.02 eV (1.6%), a wider cell (where the site was the same) by 0.01 eV (1.2%), and more held layers by 0.09 eV (7.5%), where the percentages are of those energies' mean size.", "method": "Plane-wave PAW DFT in our DFT code. rev-vdW-DF2 made the structures and vibrations, from starts that learned potentials proposed, and r²SCAN+rVV10, optB88-vdW and RPBE are single points on those structures. optB88-vdW is close kin to rev-vdW-DF2, so their agreement shows little. RPBE has no dispersion, so it binds large fragments too weakly, to the slab and to each other. A star marks what is adsorbed. Energies are electronic, with no zero-point energy unless they say so. PET-MAD ran with D3 dispersion. The slab is Co36Si72, with its lowest 54 atoms held, in a cell of 1.12 nm² by 27.5 Å, with a dipole correction. Its k-mesh is 2×2 shifted for structures and 3×3 shifted for energies, which are extrapolated from a Gaussian smearing of 0.2 eV. Each energy had a search for lower electronic states. rev-vdW-DF2's also tested for a magnet, and the other methods have spin only where it found one. In a bond or a structure the slab's atoms are marked (s) and the layer's (l), and z is from the slab's highest atom under the layer alone. Atoms count as bonded within 1.22 times the sum of their covalent radii plus 0.1 Å, and hollows of different stacking aren't told apart. Wavenumbers are with the slab held still, so by the reduced mass the stretch of a bond to one of its atoms is too low, by up to about half where that atom is much the lighter. The layer is held still too, so the stretch of a heavy atom's bond to one of its light atoms can be several times too low. The layer's copies are spectators, and whatever the equation names is added to them. Every structure has that same count, which stay whole on the slab but are arranged anew, and its energy is taken against the layer alone, as its own search arranged it, which needn't be the lowest way. What is added can squeeze the spectators into the rest of a small cell, which can cost more than on a wide face at this coverage. Only a metal atom that is added, bare or in a complex, may bond to spectators, and not if one of its ligands is their like. Any other bond to one counts as another species, and so as another step. Whether such a layer would form, or last at a process's temperature, isn't tested here.", "the_layer_alone_in_rev-vdW-DF2": {"copies_by_their_bonds": {"C to 1 Co": 4}}, "known_errors": ["Against 9 binding energies of H, O and small molecules on Ru, Rh and Ir, derived from measurements, the mean absolute error was 0.33 eV (29% of the mean size) in rev-vdW-DF2, 0.49 (43%) in r²SCAN+rVV10, 0.33 (29%) in optB88-vdW and 0.29 (25%) in RPBE. In rev-vdW-DF2, all of them were too strong. RPBE's error is mostly that of NH₃ and two alkanes, which it binds too weakly or not at all. In rev-vdW-DF2, 7 differences between them of over 0.2 eV (0.61 on average) were 25% off, and 100% had the right sign. So rev-vdW-DF2 missed our pass mark (0.2 eV and 25%, with differences under 50% off and 85% right in sign). Trends between faces are barely tested. No measured case had a halogen, a precursor or a large ligand, or was on Mo or a compound.", "That check is of clean faces. Among spectators only two values were checked, water's binding among O on Ru and CO's barrier to burning among O on Rh (with 0.44 of a layer, against the measured 0.5), and the mean absolute error was 0.18 eV (20% of the mean size) in rev-vdW-DF2, 0.33 (37%) in r²SCAN+rVV10, 0.18 (21%) in optB88-vdW and 0.27 (30%) in RPBE. These are too few for a pass.", "A lower arrangement may exist. A fragment that is no step's reactant has seldom had such a start.", "Of 161 random states and tops on covered faces, a search twice as long from another seed found one lower by over 0.1 eV for 29 (18%), by 1.12 eV at most, and only a higher one for 25. It found one for 1 of the 2 that had none.", "In 14 random cases with no spin in the narrower cells, VASP's r²SCAN+rVV10 gave the saddles' heights over their two ends within 0.008 eV of this program's on average (1.0% of their mean size), and 0.04 eV at worst."], "search": "The learned potential PET-MAD relaxed 65 starts, and then 32 changes to the lowest. Some were set aside, as it broke up (3 starts); it bonded to a spectator (2 starts). Another learned potential relaxed the lowest again. DFT relaxed 5 of the proposed structures.", "reaction": "SiH4(g) + HCl(g) → SiH2Cl* + 1.5 H2(g)", "its_energy_eV": {"covered": {"rev-vdW-DF2": -1.4, "r²SCAN+rVV10": -1.56, "optB88-vdW": -1.4, "RPBE": -0.61, "range": "0.95 eV, 76% of their mean size (0.16 eV without RPBE)", "signs": "agree"}, "clean": {"rev-vdW-DF2": -1.74, "r²SCAN+rVV10": -1.89, "optB88-vdW": -1.72, "RPBE": -1.1}}, "rise_from_the_clean_face_eV": {"rev-vdW-DF2": 0.34, "r²SCAN+rVV10": 0.33, "optB88-vdW": 0.32, "RPBE": 0.48, "range": "0.16 eV, 44% of their mean size (0.02 eV without RPBE)", "signs": "agree"}, "in_rev-vdW-DF2": {"bonded": "Si to 1 Co and 2 Si", "bonded_on_the_clean_face": "Si to 1 Co and 1 Si", "bonds_to_the_slab_Å": {"Si1–Co(s)": [2.33], "Si1–Si(s)": [2.82, 2.88]}, "own_bonds_Å": {"Si1–H2": 1.5, "Si1–H3": 1.5, "Si1–Cl4": 2.12}, "bader_charge_e": 0.0, "bader_charges_e": {"Si1": 1.99, "H2": -0.63, "H3": -0.63, "Cl4": -0.72}, "work_function_eV": {"the_layer_alone": 5.38, "with_it": 5.48}, "wavenumbers_cm-1": "50 75 99 118 263 450 466 704 782 902 2089 2114", "to_the_nearest_spectators_Å": ["Cl4–C(l) 3.49", "Si1–C(l) 3.82", "Si1–C(l) 3.87"], "structure_Å": "Si1 0.00 0.00 1.87; H2 1.08 0.92 2.37; H3 -1.27 0.41 2.55; Cl4 0.52 -1.82 2.84; Co(s) -0.12 -0.14 -0.45; Si(s) -0.06 2.06 -0.05; Si(s) 1.73 -1.31 -0.01; C(l) -2.18 -3.54 1.46; C(l) 3.79 -0.16 1.48; C(l) -2.06 3.25 1.46"}, "run_times": ["a search for a fragment's layers with the learned potential PET-MAD (144 atoms): 5,457 s on 16 vCPUs (AMD EPYC).", "anneals by molecular dynamics, and relaxations with a learned potential, and not DFT (116 atoms): 148 s on one shared H100.", "relaxations with a learned potential, and not DFT, 2 runs (116 to 120 atoms): 1 to 2 s each on one shared H100.", "rev-vdW-DF2 relaxation of a slab in our DFT code, 8 runs (116 to 120 atoms): 117 to 316 s each on 16 vCPUs (AMD EPYC, Intel Xeon).", "rev-vdW-DF2 single point on a slab in our DFT code, with a search for lower electronic states, 4 runs (116 to 120 atoms): 50 to 1,042 s each on 16 vCPUs (AMD EPYC, Intel Xeon).", "a search for a fragment's poses with the learned potential PET-MAD (112 atoms): 211 s on 16 vCPUs (AMD EPYC).", "a search for a fragment's poses among spectators with the learned potential PET-MAD (120 atoms): 365 s on 16 vCPUs (Intel Xeon).", "r²SCAN+rVV10 single point on a slab in our DFT code, with a search for lower electronic states, 2 runs (116 to 120 atoms): 184 to 226 s each on 16 vCPUs (AMD EPYC).", "optB88-vdW single point on a slab in our DFT code, with a search for lower electronic states, 2 runs (116 to 120 atoms): 78 to 148 s each on 16 vCPUs (AMD EPYC, Intel Xeon).", "RPBE single point on a slab in our DFT code, with a search for lower electronic states, 2 runs (116 to 120 atoms): 49 to 191 s each on 16 vCPUs (AMD EPYC, Intel Xeon).", "rev-vdW-DF2 force constants of an adsorbate by finite differences in our DFT code (120 atoms): 523 s on 16 vCPUs (Intel Xeon)."]}